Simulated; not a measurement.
{"formula": "Ag2TiF6", "space_group": "P-31m", "property": "Seebeck coefficient against doping and temperature", "of": {"carriers": "electrons"}, "method": {"name": "Boltzmann equation at a constant relaxation time, on r²SCAN's bands with spin–orbit coupling", "program": "The DFT code and BoltzTraP2 26.3.1", "known_error": "In our only tests with gaps over 1 eV in r²SCAN, on three oxides and TiCoSb, whose gaps reach 2.2 eV, it fell short of all 14 measured coefficients, typically by a third."}, "notes": ["BoltzTraP2 interpolated the bands from 47 k-points that symmetry leaves distinct, and misses further points near the edges by about 2 meV.", "Each mass is that of one parabolic band with as many electrons and the same conductivity or Seebeck coefficient.", "The values without an axis are for grains of all orientations side by side.", "While one sign of carrier conducts, the coefficient depends on how the relaxation time changes with energy, and not on its length. The second set of values has scattering in proportion to the density of states, which in doped crystals missed measurements by more, nearly always falling short, and sometimes had the wrong sign.", "Doping only moves the Fermi level in the static crystal's bands, which is crude at 10²¹ per cm³. Phonon drag and polarons are left out, and whether the crystal can be so doped or so heated isn't calculated.", "The remaining notes are on the crystal's structure and ground state.", "r²SCAN puts Cu's and Ag's filled d levels too high, so such a compound's gap is typically 1 to 2 eV too narrow, and can close."], "caution": "Some of these results are doubtful; see the notes after them.", "structure": {"cell": {"a": 5.503, "c": 4.952}, "sites": [["Ag", "2c", "1/3", "2/3", 0], ["Ti", "1b", 0, 0, 0.5], ["F", "6k", 0.2787, 0, 0.2814]], "relaxed_in": "r²SCAN", "starting_structure": "a guess, made by putting other elements into another crystal's structure, and relaxing or resizing it with learned potentials"}, "values": {"net_doping_per_cm3": [1e+18, 1e+19, 1e+20, 1e+21], "seebeck_coefficient_microvolt_per_K": {"300 K": [-835, -637, -438, -241], "600 K": [-876, -678, -480, -280], "900 K": [-897, -699, -501, -301]}, "seebeck_coefficient_with_scattering_by_density_of_states_microvolt_per_K": {"300 K": [-783, -585, -388, -196], "600 K": [-896, -702, -505, -311], "900 K": [-1065, -872, -675, -482]}, "seebeck_coefficient_by_axis_microvolt_per_K": {"a": {"300 K": [-834, -635, -437, -239], "600 K": [-875, -677, -478, -278], "900 K": [-896, -698, -499, -300]}, "c": {"300 K": [-838, -640, -442, -245], "600 K": [-880, -682, -484, -284], "900 K": [-900, -702, -504, -304]}}, "conductivity_over_relaxation_time_1e18_per_ohm_m_s": {"300 K": [0.0027, 0.027, 0.27, 2.5], "600 K": [0.0014, 0.014, 0.14, 1.3], "900 K": [0.0009, 0.009, 0.09, 0.87]}, "conductivity_over_relaxation_time_by_axis_1e18_per_ohm_m_s": {"a": {"300 K": [0.0029, 0.029, 0.29, 2.8], "600 K": [0.0015, 0.015, 0.15, 1.5], "900 K": [0.00097, 0.0097, 0.096, 0.93]}, "c": {"300 K": [0.0022, 0.022, 0.22, 2.1], "600 K": [0.0012, 0.012, 0.12, 1.1], "900 K": [0.00077, 0.0077, 0.077, 0.74]}}, "fermi_level_above_the_conduction_band_bottom_eV": {"300 K": [-0.2, -0.14, -0.08, -0.02], "600 K": [-0.45, -0.33, -0.22, -0.09], "900 K": [-0.72, -0.54, -0.37, -0.18]}, "conductivity_mass_in_electron_masses": {"300 K": [10, 10, 10, 11], "600 K": [20, 20, 20, 21], "900 K": [31, 31, 31, 32]}, "seebeck_mass_in_electron_masses": {"300 K": [14, 14, 14, 14], "600 K": [9.7, 9.7, 9.7, 9.3], "900 K": [7.6, 7.6, 7.6, 7.4]}, "highest_power_factor_over_relaxation_time_1e10_W_per_m_K2_s": {"300 K": 15, "600 K": 11, "900 K": 7.9}, "doping_at_that_power_factor_per_cm3": {"300 K": 1e+21, "600 K": 1e+21, "900 K": 1e+21}, "seebeck_coefficient_at_that_power_factor_microvolt_per_K": {"300 K": -241, "600 K": -280, "900 K": -301}, "gap_of_these_bands_eV": 2.9}, "ground_state": {"method": "r²SCAN", "program": "dft", "energy_above_hull_meV_per_atom": 0, "magnetic_order": "none"}, "notes_on_the_results": {"notes": ["The electrons are so heavy that they may hop rather than move in bands, which the calculation assumes.", "The bands have a gap of 2.90 eV, against a gap of 2.95 eV without spin–orbit coupling.", "Within 0.3 eV of their bottom, the conduction bands have minima at Γ (one valley), at M (one valley, 0.01 eV higher), at a point near k = (0.67, −0.33, 0.26) (2 valleys, 0.03 eV higher), at a point near k = (0.67, −0.33, 0.03) (2 valleys, 0.14 eV higher) and further off at other points. Here k is in the reciprocal axes of the conventional cell. Valleys with a barrier of under 15 meV between them count as one.", "The highest power factor is sought among the dopings of 10¹⁷ to 10²¹ per cm³ that give the coefficient the carriers' own sign, and leave the Fermi level within 0.5 eV of the gap. At 300, 600 and 900 K it is still rising at one of those limits."]}, "run_times": {"this_property": ["r²SCAN+SOC single point with band energies, 2 runs (9 atoms, 80 k-points): 8 s (bands at 44 k-points) and 9 s (bands at 43 k-points) on 16 vCPUs (Intel Xeon).", "BoltzTraP2, band interpolation and Boltzmann transport (9 atoms, 13 bands, 47 irreducible k-points): 6 s on 4 vCPUs (AMD EPYC).", "BoltzTraP2, band interpolation and search for valleys (9 atoms, 13 bands, 47 irreducible k-points): 3 s on 4 vCPUs (AMD EPYC).", "Together these used 5.1 vCPU-minutes."]}}